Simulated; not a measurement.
{"formula": "Li3V2F8", "space_group": "P2_1/c", "property": "plasma frequency and Fermi velocity", "method": {"name": "r²SCAN+U (U = 1 eV on V)", "program": "The DFT code and BoltzTraP2 26.3.1", "known_error": "In our tests on 28 metals, its plasma frequencies missed the measured ones by 13% in the median and were mostly too high, most of all in the magnets Fe and FeSn, at 1.7 and 2.6 times the measured."}, "notes": ["BoltzTraP2 interpolated the bands from 553 irreducible k-points. The sums over the Fermi surface are at 300 K, without spin–orbit coupling. The plasma frequency is Drude's, unscreened. All electrons are taken to have one mean free path λ, which isn't calculated. Correlations that make electrons heavier are left out.", "These figures depend on the U, and this method can leave a real Mott insulator metallic.", "These are the figures of the magnetic order that is given, and can change much with that order.", "The remaining notes are on the crystal's structure and ground state.", "r²SCAN+U can choose the wrong magnetic order, or give one to a crystal that really has none."], "caution": "Some of these results are doubtful; see the notes after them.", "values": {"plasma_frequency_eV": 0.36, "rms_fermi_velocity_1e5_m_per_s": 0.48, "resistivity_times_mean_free_path_1e-16_ohm_m2": 194, "lowest_plasma_frequency_eV": 0.06, "highest_plasma_frequency_eV": 0.55, "resistivity_times_mean_free_path_along_best_axis_1e-16_ohm_m2": 87.0, "resistivity_times_mean_free_path_along_worst_axis_1e-16_ohm_m2": null, "spin_polarisation_of_current_percent": 100}, "structure": {"cell": {"a": 5.614, "b": 5.021, "c": 9.929, "beta": 96.71}, "sites": [["Li", "2a", 0, 0, 0], ["Li", "4e", 0.4624, 0.032, 0.1378], ["V", "4e", 0.1335, 0.0147, 0.3709], ["F", "4e", 0.0622, 0.1879, 0.1873], ["F", "4e", 0.1567, 0.6735, 0.0533], ["F", "4e", 0.2994, 0.1561, 0.9486], ["F", "4e", 0.4143, 0.6401, 0.8025]], "relaxed_in": "r²SCAN+U (U = 1 eV on V)", "starting_structure": "a calculated one from the Alexandria database"}, "ground_state": {"method": "r²SCAN+U", "program": "dft", "energy_above_hull_meV_per_atom": 41, "magnetic_order": "ferromagnetic", "kind_of_order_is_decided_in_this_method": false}, "notes_on_the_results": {"notes": ["The plasma frequency is 0.55 eV along c, 0.27 along b and 0.06 normal to the bc plane, with a root mean square of 0.36.", "The resistivity times λ is 87.0 × 10⁻¹⁶ Ω m² along c, 266 along b and 5400 normal to the bc plane, with a harmonic mean of 194. A product of over 999 isn't given as a value, since it is only rough, and the k-mesh's noise can make it far too low.", "The mean plasma frequency is 0.36 eV for the majority spin and 0.00 eV for the minority spin, which add in squares. In these sums the two spins have 0.23 and 0.00 states per eV and atom. With one relaxation time, the current's spin polarisation is 100%, in favour of the majority spin.", "A plasma frequency under 0.2 eV may be mostly the k-mesh's noise.", "The remaining notes are on the crystal's structure and ground state.", "The magnetic order is undecided, since the lowest states are too close to rank with confidence.", "The ground state's Fermi level lies about 0.2 eV above a gap of about 0.6 eV, with 2 electrons between them for every 26 atoms, and about 0.2 eV below a gap of about 2.7 eV, with 2 holes between them for every 26 atoms.", "The crystal comes out as a metal with its U, which suits insulators: a U favours moments, and an order of charges or orbitals that would open a gap can be missed."]}, "run_times": {"this_property": ["r²SCAN+U single point with band energies, 5 runs (26 atoms, 384 k-points, spin-polarised): from 61 s (bands at 86 k-points) to 1.8 min (bands at 320 k-points) on 16 vCPUs (Intel Xeon), summing to 7.4 min.", "BoltzTraP2, band interpolation and Boltzmann transport, 3 runs (26 atoms, 4 bands): from 5 s (86 irreducible k-points) to 7 s (553 irreducible k-points) on 4 vCPUs (AMD EPYC), summing to 18 s.", "Together these used 2.0 vCPU-hours."]}}